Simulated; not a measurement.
{"formula": "SrAu4Cd2", "space_group": "I4/mmm", "property": "surface energy and work function", "of": {"face": "(1 0 1)", "termination": "2 Au, with Cd at 0.25 Å beneath it as cut"}, "method": {"name": "r²SCAN on a slab", "program": "dft", "known_error": "In our r²SCAN tests, work functions were 0.2 eV too low on average and up to 0.7 (37 faces of 16 crystals), and five elements' mean surface energies within 21% of measurement; compounds' are untested."}, "notes": ["The surface stress is rough: in our test on one face of a metal, it went from 0.8 to 1.9 N/m with the mesh and the thickness.", "The cut breaks 12.0 Au–Au (2.82 to 3.03 Å), 12.0 Au–Cd (2.98 Å), 12.0 Sr–Au (3.44 Å) and 3.0 Cd–Cd (2.80 Å) bonds per nm², for the two new faces together.", "The slab is bare and stoichiometric. A learned potential (PET-OMat) chose its cut and starting positions, from which r²SCAN relaxed it. A reconstruction may have been missed, and no other thickness was tried.", "The values leave out spin–orbit coupling."], "values": {"surface_energy_J_per_m2": 0.82, "work_function_eV": 4.41, "tensile_surface_stress_averaged_over_directions_N_per_m": 0.8, "outer_atoms_move_out_from_slab_middle_A": {"Au": -0.15}}, "structure": {"cell": {"a": 7.252, "c": 5.608}, "sites": [["Sr", "2a", 0, 0, 0], ["Au", "8h", 0.3058, 0.3058, 0], ["Cd", "4d", 0, 0.5, 0.25]], "relaxed_in": "r²SCAN", "starting_structure": "a calculated one from the Materials Cloud three-dimensional crystals database, as copied in the data set Massive Atomic Diversity", "slab": {"atoms": 28, "thickness_A": 17.7, "surface_cell": {"a": 5.84, "b": 5.84, "gamma": 76.7}}}, "ground_state": {"method": "r²SCAN", "program": "dft", "energy_above_hull_meV_per_atom": 0, "magnetic_order": "none"}, "notes_on_the_results": {"notes": ["Another cut of this face gives 0.86 J/m²."]}, "run_times": {"this_property": ["The learned potential PET-OMat, first guess at the structure, which DFT may not use (7 atoms): 8 s on 4 vCPUs (AMD EPYC).", "The learned potential PET-OMat, screening and relaxations of candidate slabs, 4 runs (at most 112 atoms): from 37 s (1 face) to 2.2 min (12 faces) on 16 vCPUs, summing to 4.3 min.", "r²SCAN relaxation in a fixed cell, 5 runs (cell with vacuum, 4 steps): from 37 s (21 atoms, 49 k-points) to 4.8 min (42 atoms, 28 k-points) on 16 vCPUs (Intel Xeon), summing to 10 min.", "r²SCAN single point, 6 runs: from 56 s (14 atoms, 720 k-points) to 3.6 min (42 atoms, 60 k-points, cell with vacuum) on 16 vCPUs, summing to 11 min.", "r²SCAN single point, 3 runs (7 atoms): from 42 s (1,500 k-points) to 1.8 min (1,440 k-points) on 4 vCPUs, summing to 4.1 min.", "r²SCAN single point (14 atoms, 780 k-points): 5 s on one H100 GPU.", "Together these used 7.2 vCPU-hours and 5 s of an H100.", "These runs were for 5 cuts of its faces together."]}}